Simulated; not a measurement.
{"formula": "Fe2VO4", "space_group": "C2/m", "property": "a calculation that gave no result", "of": {"calculation": "magnetocrystalline anisotropy", "settings": {"functional": "r2SCAN", "self-consistent": false}}, "method": {"name": "magnetocrystalline anisotropy, for the crystal as relaxed in r²SCAN+U (U = 2.5 eV on Fe and 1 eV on V)", "program": "dft"}, "notes": ["The remaining notes are on the crystal's structure and ground state.", "In our tests on oxides, the gap in r²SCAN with a U missed measured ones by 0.5 eV on average, and was about as often too wide as too narrow.", "r²SCAN+U can choose the wrong magnetic order, or give one to a crystal that really has none.", "With a U, an order of the d orbitals can distort a crystal far more than it really does."], "structure": {"cell": {"a": 10.374, "b": 5.963, "c": 5.896, "beta": 124.36}, "sites": [["Fe", "2a", 0, 0, 0], ["Fe", "2c", 0, 0, 0.5], ["Fe", "4i", 0.3829, 0, 0.6314], ["V", "4e", 0.25, 0.25, 0], ["O", "4i", 0.2514, 0, 0.2387], ["O", "4i", 0.252, 0, 0.7732], ["O", "8j", 0.0146, 0.246, 0.7644]], "relaxed_in": "r²SCAN+U (U = 2.5 eV on Fe and 1 eV on V)", "starting_structure": "a calculated one from the Materials Project"}, "ground_state": {"method": "r²SCAN+U", "program": "dft", "energy_above_hull_meV_per_atom": 7, "magnetic_order": "ferrimagnetic"}, "notes_on_the_results": {"notes": ["The anisotropy is not settled, since the spins' response to spin–orbit coupling comes out unstable. An unstable response may be the method's fault, or the calculated collinear order may be no minimum.", "The remaining notes are on the crystal's structure and ground state.", "The crystal's structure is within 0.1 Å of space group Imma.", "The crystal's relaxation began in space group Imma with 14 atoms in the primitive cell, and didn't keep that symmetry."]}, "run_times": {"this_calculation": ["r²SCAN single point with force-theorem magnetic anisotropy, stopped by an error, 3 runs (14 atoms, 5×5×5 k-mesh, spin-polarised): 38 s to 1.8 min each on 16 vCPUs (AMD EPYC), summing to 3.2 min."]}}